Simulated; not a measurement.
{"formula": "Cs3Ca2I2Br5", "space_group": "I4/mmm", "property": "refractive index and optical absorption", "method": {"name": "r²SCAN with spin–orbit coupling, by independent particles, with the shift that would give HSE06's gap without the coupling, and without excitons, local fields or phonons", "program": "dft", "known_error": "In our tests it missed 15 measured gaps of compounds of Tl, Pb or Bi by 0.4 eV on average, mostly too low, and eight refractive indices were 4% too high."}, "notes": ["Each transition is smeared by 0.1 eV, which limits how well an onset is placed.", "The onsets rest on HSE06's gap, which is too narrow in such halides, and leave out excitons, which lower a real edge and so take back part of that error. In our tests on five, that gap lay from 1.5 eV under the measured edge of absorption to 0.3 above it.", "The remaining notes are on the crystal's structure and ground state.", "The gap of a halide in r²SCAN+rVV10 is typically 25 to 35% too narrow, by our tests.", "With spin–orbit coupling a gap in r²SCAN+rVV10 is usually too narrow, so it needn't be nearer the real one than the gap without."], "values": {"refractive_index_at_long_wavelengths": 1.75, "electronic_permittivity": 3.07, "refractive_index_at_589_nm": 1.79, "refractive_index_at_589_nm_by_polarisation": {"across c": 1.78, "along c": 1.8}, "birefringence_at_long_wavelengths": 0.015, "birefringence_at_589_nm": 0.018, "abbe_number": 31, "onset_of_direct_absorption_at_1_per_μm_eV": 5.26, "onset_above_band_gap_eV": 0.19, "onset_of_direct_absorption_at_10_per_μm_eV": 5.68, "direct_absorption_at_589_nm_per_μm": 0, "efficiency_of_an_ideal_solar_cell_0.5_μm_thick_by_direct_absorption_percent": 0.0}, "structure": {"cell": {"a": 5.656, "c": 30.134}, "sites": [["Cs", "2a", 0, 0, 0], ["Cs", "4e", 0, 0, 0.1764], ["Ca", "4e", 0, 0, 0.4053], ["I", "4e", 0, 0, 0.3027], ["Br", "2b", 0, 0, 0.5], ["Br", "8g", 0, 0.5, 0.0912]], "relaxed_in": "r²SCAN+rVV10", "starting_structure": "a calculated one from the Alexandria database"}, "ground_state": {"method": "r²SCAN+rVV10", "program": "dft", "energy_above_hull_meV_per_atom": 0, "magnetic_order": "none"}, "notes_on_the_results": {"notes": ["Every transition is moved up by 0.50 eV, which without the coupling would make the least direct gap 5.36 eV, as in HSE06. The coupling narrows r²SCAN's least direct gap by 0.30 eV, to 4.57 eV, which the shift makes 5.07 eV. It narrows r²SCAN's band gap by 0.27 eV, and the same change turns the 5.34 eV in HSE06 into 5.07 eV.", "The polarisations' onsets lie close together: their spread, from where one reaches 1 per μm to where all do, is 0.03 eV.", "Up to 12 eV, the mean ε₂, smoothed by 0.1 eV, has peaks of 4.5 at 7.2 eV and 4.0 at 9.0 eV.", "Without the coupling, by the same functional and shift, absorption would reach 1 per μm at 5.50 eV, which is 0.16 eV above its band gap of 5.34 eV; the index at 589 nm would be 1.78; the Abbe number would be 31.4; a film's efficiency would be 0.0%."]}, "run_times": {"this_property": ["r²SCAN single point, 2 runs (12 atoms): 11 s (25 k-points) and 12 s (100 k-points) on 4 vCPUs (Intel Xeon).", "r²SCAN single point with band energies, 2 runs (12 atoms, 25 k-points): 14 s (bands at 10 k-points) and 29 s (bands at 30 k-points) on 4 vCPUs (Intel Xeon).", "HSE06 single point with band energies (12 atoms, 25 k-points, bands at 5 k-points): 19 s on 16 vCPUs (AMD EPYC).", "r²SCAN+SOC single point with band energies (12 atoms, 25 k-points, with a search for the band edges over many further k-points): 12 s on 16 vCPUs (AMD EPYC).", "r²SCAN+SOC single point with independent-particle optics (12 atoms, 49 k-points, 3,136-point k-mesh for the optics, 298 bands): 19 min on 16 vCPUs (AMD EPYC).", "r²SCAN single point with independent-particle optics (12 atoms, 49 k-points, 3,136-point k-mesh for the optics, 149 bands): 81 s on 16 vCPUs (AMD EPYC).", "r²SCAN single point with independent-particle optics (12 atoms, 49 k-points, 149 bands, k·p interpolation between the k-points): 56 s on 4 vCPUs (AMD EPYC).", "Together these used 5.7 vCPU-hours."]}}